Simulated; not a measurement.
{"formula": "AgCd2GaS4", "space_group": "Pmn2_1", "property": "relaxed structure and ground state", "method": {"name": "SCAN", "program": "VASP 6.6.1", "in_general": "The crystal is relaxed with density functional theory in VASP, a plane-wave PAW code, using SCAN, a meta-GGA functional, with spin. DFT starts from a learned potential's guess (PET-MAD or PET-OMat) where that lies near the starting structure, and from the starting structure too where the guess goes far. A few collinear magnetic orders are tried wherever a moment survives, and the relaxation keeps the starting symmetry unless such an order lowers it. All this is at 0 K, for perfectly ordered crystals, without zero-point energy, spin–orbit coupling, a Hubbard U or long-range dispersion forces. VASP gives the energies, forces and stresses, and our own optimiser moves the atoms and the cell, with the stress corrected for the finite cutoff."}, "values": {"volume_Å3_per_atom": 23.26, "density_g_per_cm3": 4.74, "formation_energy_eV_per_atom": -0.692, "band_gap_eV": 1.51, "least_direct_gap_eV": 1.51, "magnetic_order": "none"}, "structure": {"cell": {"a": 8.146, "b": 6.906, "c": 6.616}, "sites": [["Ag", "2a", 0, 0.1588, 0], ["Cd", "4b", 0.2472, 0.3255, 0.4957], ["Ga", "2a", 0, 0.8248, 0.4992], ["S", "2a", 0, 0.1358, 0.6151], ["S", "2a", 0, 0.8198, 0.1547], ["S", "4b", 0.2329, 0.6758, 0.6128]], "relaxed_in": "SCAN", "starting_structure": "a measured one from the Crystallography Open Database", "before_relaxation": {"space_group": "Pmn2_1", "cell": {"a": 8.139, "b": 6.939, "c": 6.601}, "sites": [["Ag", "2a", 0, 0.161, 0], ["Cd", "4b", 0.2477, 0.3264, 0.4972], ["Ga", "2a", 0, 0.8257, 0.5002], ["S", "2a", 0, 0.1394, 0.6132], ["S", "2a", 0, 0.8222, 0.1461], ["S", "4b", 0.2357, 0.6725, 0.6132]]}}, "measured": ["Measured at an unlisted temperature: a = 8.139 Å, b = 6.939 Å and c = 6.601 Å (Pervukhina et al., Acta Crystallographica E, 2005; COD 2205826). The relaxed volume is 0.2% smaller. In the measured cell, the relaxed fractional coordinates put every atom within 0.06 Å of its measured place."], "notes_on_the_results": {"notes": ["Relaxed AgCd₂GaS₄: space group Pmn2_1, 16 atoms in the primitive cell, 23.26 Å³ per atom, 4.74 g/cm³", "Neighbours: Ag has 4 S (1 at 2.55, 1 at 2.56 and 2 at 2.57 Å) [AgS₄ tetrahedron, angles 107 to 116°]. Cd has 4 S (1 at 2.52, 1 at 2.53 and 2 at 2.54 Å) [CdS₄ tetrahedron]. Ga has 4 S (2 at 2.28 and 2 at 2.29 Å) [GaS₄ tetrahedron]. S1 has 1 Ga at 2.28 Å, 2 Cd at 2.53 Å and 1 Ag at 2.55 Å. S2 has 1 Ga at 2.28 Å, 2 Cd at 2.52 Å and 1 Ag at 2.56 Å. S3 has 1 Ga at 2.29 Å, 2 Cd at 2.54 Å and 1 Ag at 2.57 Å. The shortest Ag–Cd distance is 3.93 Å and Cd–Ga 3.99 Å.", "Formation energy: −0.692 eV per atom, from fcc Ag (space group Fm-3m), hcp Cd (space group P6_3/mmc), α-Ga (space group Cmce) and orthorhombic S₈ (space group Fddd).", "Magnetism: no moments survive from a start with parallel spins.", "Band gap (SCAN): 1.51 eV, direct, at Γ."]}, "run_times": {"this_calculation": ["VASP, SCAN single point (16 atoms, 3×3×3 k-mesh, spin-polarised, light settings): 2.9 h on 4 vCPUs (Intel Xeon).", "VASP, SCAN single point (16 atoms, 72 k-points): 24 min on 16 vCPUs (Intel Xeon).", "The learned potential PET-OMat, finite-difference Hessian to precondition DFT's relaxation (16 atoms): 9 s on 4 vCPUs (AMD EPYC).", "VASP, SCAN relaxation (16 atoms, 3×3×3 k-mesh, 5 steps): 37 min on 16 vCPUs (Intel Xeon).", "VASP, SCAN single point with band energies (16 atoms, 36 k-points, bands at 70 k-points): 34 min on 16 vCPUs (Intel Xeon).", "Together these used 37 vCPU-hours."]}}